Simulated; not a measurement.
{"formula": "Sr2CoGaO5", "space_group": "Cmc2_1", "property": "band gap and magnetic moments under pressure", "method": {"name": "r²SCAN+U (U = 2.3 eV on Co), from cells of slightly less and more volume with the shape and atoms relaxed, at 0 K", "program": "dft", "known_error": "In our tests of r²SCAN on nine mostly stiff crystals without moments, the gap's dE/d ln V was on average 1.0 eV from the measured one and its dE/dP 7 meV per GPa, though a soft crystal's error per GPa can be many times that, and those tests say nothing of a magnet's slopes."}, "notes": ["The remaining notes are on the crystal's structure and ground state.", "In our tests on oxides, the gap in r²SCAN with a U missed measured ones by 0.5 eV on average, and was about as often too wide as too narrow.", "r²SCAN+U can choose the wrong magnetic order, or give one to a crystal that really has none."], "caution": "Some of these results are doubtful; see the notes after them.", "structure": {"cell": {"a": 3.242, "b": 14.192, "c": 10.171}, "sites": [["Sr", "4a", 0, 0.1127, 0], ["Sr", "4a", 0, 0.1339, 0.3873], ["Co", "4a", 0, 0.2238, 0.6678], ["Ga", "4a", 0, 0.4414, 0.2322], ["O", "4a", 0, 0.0504, 0.6422], ["O", "4a", 0, 0.2875, 0.0441], ["O", "4a", 0, 0.3153, 0.298], ["O", "4a", 0, 0.349, 0.6859], ["O", "4a", 0, 0.5001, 0.3916]], "relaxed_in": "r²SCAN+U (U = 2.3 eV on Co)", "starting_structure": "a calculated one from the Alexandria database"}, "values": {"gap_slope_with_pressure_meV_per_GPa": -3.0, "gap_slope_with_log_volume_eV": 0.31, "least_direct_gap_slope_with_log_volume_eV": 0.44, "log_moment_slope_with_log_volume": 0.02, "hydrostatic_bulk_modulus_GPa": 105}, "ground_state": {"method": "r²SCAN+U", "program": "dft", "energy_above_hull_meV_per_atom": 70, "band_gap_eV": 1.87, "magnetic_order": "antiferromagnetic"}, "notes_on_the_results": {"notes": ["With 2% less and more volume (steps of 0.02 in ln V), and the shape and atoms relaxed, in the same magnetic order, the pressure changes by +2.20 and −2.00 GPa, which is a bulk modulus of 105 GPa. Each 1% of volume changes a by 0.22%, b by 0.41% and c by 0.37%.", "The r²SCAN+U gap changes by −8 meV when squeezed and by +5 meV when stretched, so dE/d ln V is 0.31 eV and dE/dP is −3.0 meV per GPa.", "The least direct gap changes by −10 meV when squeezed and by +7 meV when stretched, so its dE/d ln V is 0.44 eV and its dE/dP is −4.2 meV per GPa.", "The integral of the spin density's size, which is 0.45 μB per atom, changes by −0.04% when squeezed and by +0.04% when stretched, so d ln m/d ln V is 0.02.", "A slope of under 1 eV in the volume is within the method's error, so even its sign is unsure."]}, "run_times": {"this_property": ["r²SCAN+U relaxation in a fixed cell, 6 runs (36 atoms, 84 k-points, spin-polarised): from 2.0 min (6 steps) to 3.5 min (4 steps) on 16 vCPUs, summing to 17 min.", "r²SCAN+U single point with band energies, 3 runs (36 atoms, 84 k-points, bands at 32 k-points, spin-polarised): 49 s to 1.7 min each on 16 vCPUs (AMD EPYC), summing to 3.6 min.", "Together these used 5.4 vCPU-hours."]}}